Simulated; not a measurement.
{"formula": "Ti4MnCo5", "space_group": "P4/mmm", "property": "plasma frequency and Fermi velocity", "method": {"name": "r²SCAN", "program": "The DFT code and BoltzTraP2 26.3.1", "known_error": "In our tests on 28 metals, its plasma frequencies missed the measured ones by 13% in the median and were mostly too high, most of all in the magnets Fe and FeSn, at 1.7 and 2.6 times the measured."}, "notes": ["BoltzTraP2 interpolated the bands from 1020 irreducible k-points. The sums over the Fermi surface are at 300 K, without spin–orbit coupling. The plasma frequency is Drude's, unscreened. All electrons are taken to have one mean free path λ, which isn't calculated. Correlations that make electrons heavier are left out.", "These are the figures of the magnetic order that is given, and can change much with that order.", "The remaining notes are on the crystal's structure and ground state.", "r²SCAN puts the magnetic metals Cr, Fe and Co too low in energy beside many of their compounds, so one that has been made can seem unstable, most of all where that element is among its competing phases.", "r²SCAN can give a metal moments that are too large, or that the real one lacks, and can choose the wrong order."], "structure": {"cell": {"a": 2.978, "c": 14.717}, "sites": [["Ti", "2g", 0, 0, 0.1934], ["Ti", "2g", 0, 0, 0.3978], ["Mn", "1a", 0, 0, 0], ["Co", "1d", 0.5, 0.5, 0.5], ["Co", "2h", 0.5, 0.5, 0.099], ["Co", "2h", 0.5, 0.5, 0.2973]], "relaxed_in": "r²SCAN", "starting_structure": "a calculated one from the Alexandria database"}, "values": {"plasma_frequency_eV": 3.31, "rms_fermi_velocity_1e5_m_per_s": 3.46, "resistivity_times_mean_free_path_1e-16_ohm_m2": 16.5, "lowest_plasma_frequency_eV": 2.88, "highest_plasma_frequency_eV": 3.51, "resistivity_times_mean_free_path_along_best_axis_1e-16_ohm_m2": 14.9, "resistivity_times_mean_free_path_along_worst_axis_1e-16_ohm_m2": 21.1, "spin_polarisation_of_current_percent": 58}, "ground_state": {"method": "r²SCAN", "program": "dft", "energy_above_hull_meV_per_atom": 19, "magnetic_order": "ferromagnetic"}, "notes_on_the_results": {"notes": ["The plasma frequency is 3.51 eV in the ab plane and 2.88 along c, with a root mean square of 3.31.", "The resistivity times λ is 14.9 × 10⁻¹⁶ Ω m² in the ab plane and 21.1 along c, with a harmonic mean of 16.5.", "The mean plasma frequency is 2.95 eV for the majority spin and 1.51 eV for the minority spin, which add in squares. In these sums the two spins have 0.38 and 0.08 states per eV and atom, with root-mean-square velocities of 3.40 and 3.73 × 10⁵ m/s. With one relaxation time, the current's spin polarisation is 58%, in favour of the majority spin."]}, "run_times": {"this_property": ["r²SCAN single point with band energies, 9 runs (10 atoms, 676 k-points, spin-polarised): from 19 s (bands at 162 k-points) to 36 s (bands at 320 k-points) on 16 vCPUs (AMD EPYC), summing to 4.0 min.", "BoltzTraP2, band interpolation and Boltzmann transport, 4 runs (10 atoms): from 5 s (14 bands, 77 irreducible k-points) to 10 s (15 bands, 1,020 irreducible k-points) on 4 vCPUs (Intel Xeon), summing to 27 s.", "Together these used 65 vCPU-minutes."]}}